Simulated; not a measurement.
{"series": "A molecule breaks one of a surface atom's bonds (the etchant: Cl₂; the proton's relay: none; the surface: α-cristobalite SiO₂(101) with 4.9 single silanols per nm²; the site: 1; the bond: to *O (a back bond); the atom's bonds to the solid: 3)", "what_changes": "the atom's end groups", "about": "These values are gathered from the members' own records, and the series may have further members that aren't given here. A pair of members is compared in the methods that have both. The methods disagree on it if two put it in opposite orders, each by more than any stated margin, and it's otherwise too close to tell if one is within that margin. Signs are counted likewise. A percentage is null where the mean size is within the margin. Agreement between methods doesn't show that they're right.", "quantities": [{"quantity": "the barrier from the lowest earlier minimum on the surface to the saddle, in eV", "methods_and_checks": ["Plane-wave PAW DFT on slabs in VASP 6.6.1, with no zero-point terms. A learned potential proposed the structures, r²SCAN+rVV10 converged them, and any other method is a single point on those. Where 17 saddles from the same search were set against experiments, mostly for small molecules on silicon and metals, r²SCAN+rVV10's energy from the gas was off by 0.38 eV on average (70% of their mean size), and too low in 16. Against seven measured activation energies of eliminations from silanes, halodisilanes and germanes in the gas, r²SCAN+rVV10 with zero-point terms was off by 0.18 eV on average (8%), and missed our mark on the changes between like reactions (0.28 eV off, or about 100% of their mean size). On those molecules ωB97M-V (7%) and CCSD(T) (5%) met our marks. The highest step of one atom's removal didn't predict the measured activation energies of eight whole etches of Si and SiO₂, and missed our mark. Three of those, all by halogens or their atoms, had a stage for which no path to a stable product was found, and the other five were off by 0.8 eV on average (about 80%). These checks, and any counts of repeated searches, are from calculations in our DFT code, another code. The quickest 26 of 28 steps that were searched afresh in both codes had the same sort of outcome, though in one a search found only a part of the path. Their r²SCAN+rVV10 barriers and other energies differed by a mean 0.018 eV (under 2%), and by at most 0.05 eV but for two reaction energies (0.13 and 0.28 eV), whose searches probably found different products. The other 2 weren't compared. RPBE has no dispersion term, so can put a state that dispersion binds, as it does a large adsorbed molecule, far too high. The methods' agreement is therefore also counted without it. A value “on a cluster” is a hybrid's on the slab, corrected to the named method on a cluster that is cut from it, and so isn't independent of that hybrid's."], "members": [{"member": "Cl", "note": "Its own record lists a doubt.", "r²SCAN+rVV10": 2.93, "CCSD(T) on a cluster": 3.53, "HSE06-D3(BJ)": 3.15, "rev-vdW-DF2": 2.73, "RPBE": 3.07, "ωB97M-V on a cluster": 3.44}, {"member": "F", "note": "Its own record lists a doubt.", "r²SCAN+rVV10": 3.36, "HSE06-D3(BJ)": 3.76, "rev-vdW-DF2": 3.24, "RPBE": 3.65}], "agreement": {"margin": 0.03, "all methods but CCSD(T) on a cluster and RPBE and ωB97M-V on a cluster": {"on_each_member's_sign": {"agree": 2, "disagree": 0}, "on_each_pair's_order": {"agree": 1, "disagree": 0}}, "all methods": {"on_each_member's_sign": {"agree": 2, "disagree": 0}, "on_each_pair's_order": {"agree": 1, "disagree": 0}}, "HSE06-D3(BJ) against r²SCAN+rVV10": {"on_each_member's_sign": {"agree": 2, "disagree": 0}, "on_each_pair's_order": {"agree": 1, "disagree": 0}, "mean_difference": 0.31, "mean_absolute_difference_as_percent_of_the_mean_size": 9.9, "mean_absolute_difference_in_changes_between_members_as_percent_of_their_mean_size": 41.9}, "rev-vdW-DF2 against r²SCAN+rVV10": {"on_each_member's_sign": {"agree": 2, "disagree": 0}, "on_each_pair's_order": {"agree": 1, "disagree": 0}, "mean_difference": -0.16, "mean_absolute_difference_as_percent_of_the_mean_size": 5.1, "mean_absolute_difference_in_changes_between_members_as_percent_of_their_mean_size": 18.6}, "RPBE against r²SCAN+rVV10": {"on_each_member's_sign": {"agree": 2, "disagree": 0}, "on_each_pair's_order": {"agree": 1, "disagree": 0}, "mean_difference": 0.215, "mean_absolute_difference_as_percent_of_the_mean_size": 6.8, "mean_absolute_difference_in_changes_between_members_as_percent_of_their_mean_size": 34.9}}}, {"quantity": "the largest rise on the whole way from the reactants to the products, any desorption included, in eV", "methods_and_checks": ["Plane-wave PAW DFT on slabs in VASP 6.6.1, with no zero-point terms. A learned potential proposed the structures, r²SCAN+rVV10 converged them, and any other method is a single point on those. Where 17 saddles from the same search were set against experiments, mostly for small molecules on silicon and metals, r²SCAN+rVV10's energy from the gas was off by 0.38 eV on average (70% of their mean size), and too low in 16. Against seven measured activation energies of eliminations from silanes, halodisilanes and germanes in the gas, r²SCAN+rVV10 with zero-point terms was off by 0.18 eV on average (8%), and missed our mark on the changes between like reactions (0.28 eV off, or about 100% of their mean size). On those molecules ωB97M-V (7%) and CCSD(T) (5%) met our marks. The highest step of one atom's removal didn't predict the measured activation energies of eight whole etches of Si and SiO₂, and missed our mark. Three of those, all by halogens or their atoms, had a stage for which no path to a stable product was found, and the other five were off by 0.8 eV on average (about 80%). These checks, and any counts of repeated searches, are from calculations in our DFT code, another code. The quickest 26 of 28 steps that were searched afresh in both codes had the same sort of outcome, though in one a search found only a part of the path. Their r²SCAN+rVV10 barriers and other energies differed by a mean 0.018 eV (under 2%), and by at most 0.05 eV but for two reaction energies (0.13 and 0.28 eV), whose searches probably found different products. The other 2 weren't compared. RPBE has no dispersion term, so can put a state that dispersion binds, as it does a large adsorbed molecule, far too high. The methods' agreement is therefore also counted without it. A value “on a cluster” is a hybrid's on the slab, corrected to the named method on a cluster that is cut from it, and so isn't independent of that hybrid's."], "members": [{"member": "Cl", "note": "Its own record lists a doubt.", "r²SCAN+rVV10": 2.93, "CCSD(T) on a cluster": 3.53, "HSE06-D3(BJ)": 3.15, "rev-vdW-DF2": 2.73, "RPBE": 3.17, "ωB97M-V on a cluster": 3.44}, {"member": "F", "note": "Its own record lists a doubt.", "r²SCAN+rVV10": 3.36, "HSE06-D3(BJ)": 3.76, "rev-vdW-DF2": 3.24, "RPBE": 3.73}], "agreement": {"margin": 0.03, "all methods but CCSD(T) on a cluster and RPBE and ωB97M-V on a cluster": {"on_each_member's_sign": {"agree": 2, "disagree": 0}, "on_each_pair's_order": {"agree": 1, "disagree": 0}}, "all methods": {"on_each_member's_sign": {"agree": 2, "disagree": 0}, "on_each_pair's_order": {"agree": 1, "disagree": 0}}, "HSE06-D3(BJ) against r²SCAN+rVV10": {"on_each_member's_sign": {"agree": 2, "disagree": 0}, "on_each_pair's_order": {"agree": 1, "disagree": 0}, "mean_difference": 0.31, "mean_absolute_difference_as_percent_of_the_mean_size": 9.9, "mean_absolute_difference_in_changes_between_members_as_percent_of_their_mean_size": 41.9}, "rev-vdW-DF2 against r²SCAN+rVV10": {"on_each_member's_sign": {"agree": 2, "disagree": 0}, "on_each_pair's_order": {"agree": 1, "disagree": 0}, "mean_difference": -0.16, "mean_absolute_difference_as_percent_of_the_mean_size": 5.1, "mean_absolute_difference_in_changes_between_members_as_percent_of_their_mean_size": 18.6}, "RPBE against r²SCAN+rVV10": {"on_each_member's_sign": {"agree": 2, "disagree": 0}, "on_each_pair's_order": {"agree": 1, "disagree": 0}, "mean_difference": 0.305, "mean_absolute_difference_as_percent_of_the_mean_size": 9.7, "mean_absolute_difference_in_changes_between_members_as_percent_of_their_mean_size": 30.2}}}, {"quantity": "the saddle's energy from the gas, in eV", "methods_and_checks": ["Plane-wave PAW DFT on slabs in VASP 6.6.1, with no zero-point terms. A learned potential proposed the structures, r²SCAN+rVV10 converged them, and any other method is a single point on those. Where 17 saddles from the same search were set against experiments, mostly for small molecules on silicon and metals, r²SCAN+rVV10's energy from the gas was off by 0.38 eV on average (70% of their mean size), and too low in 16. Against seven measured activation energies of eliminations from silanes, halodisilanes and germanes in the gas, r²SCAN+rVV10 with zero-point terms was off by 0.18 eV on average (8%), and missed our mark on the changes between like reactions (0.28 eV off, or about 100% of their mean size). On those molecules ωB97M-V (7%) and CCSD(T) (5%) met our marks. The highest step of one atom's removal didn't predict the measured activation energies of eight whole etches of Si and SiO₂, and missed our mark. Three of those, all by halogens or their atoms, had a stage for which no path to a stable product was found, and the other five were off by 0.8 eV on average (about 80%). These checks, and any counts of repeated searches, are from calculations in our DFT code, another code. The quickest 26 of 28 steps that were searched afresh in both codes had the same sort of outcome, though in one a search found only a part of the path. Their r²SCAN+rVV10 barriers and other energies differed by a mean 0.018 eV (under 2%), and by at most 0.05 eV but for two reaction energies (0.13 and 0.28 eV), whose searches probably found different products. The other 2 weren't compared. RPBE has no dispersion term, so can put a state that dispersion binds, as it does a large adsorbed molecule, far too high. The methods' agreement is therefore also counted without it. A value “on a cluster” is a hybrid's on the slab, corrected to the named method on a cluster that is cut from it, and so isn't independent of that hybrid's."], "members": [{"member": "Cl", "note": "Its own record lists a doubt.", "r²SCAN+rVV10": 2.54, "CCSD(T) on a cluster": 3.18, "HSE06-D3(BJ)": 2.79, "rev-vdW-DF2": 2.37, "RPBE": 3.17, "ωB97M-V on a cluster": 3.09}, {"member": "F", "note": "Its own record lists a doubt.", "r²SCAN+rVV10": 2.97, "HSE06-D3(BJ)": 3.41, "rev-vdW-DF2": 2.88, "RPBE": 3.73}], "agreement": {"margin": 0.03, "all methods but CCSD(T) on a cluster and RPBE and ωB97M-V on a cluster": {"on_each_member's_sign": {"agree": 2, "disagree": 0}, "on_each_pair's_order": {"agree": 1, "disagree": 0}}, "all methods": {"on_each_member's_sign": {"agree": 2, "disagree": 0}, "on_each_pair's_order": {"agree": 1, "disagree": 0}}, "HSE06-D3(BJ) against r²SCAN+rVV10": {"on_each_member's_sign": {"agree": 2, "disagree": 0}, "on_each_pair's_order": {"agree": 1, "disagree": 0}, "mean_difference": 0.345, "mean_absolute_difference_as_percent_of_the_mean_size": 12.5, "mean_absolute_difference_in_changes_between_members_as_percent_of_their_mean_size": 44.2}, "rev-vdW-DF2 against r²SCAN+rVV10": {"on_each_member's_sign": {"agree": 2, "disagree": 0}, "on_each_pair's_order": {"agree": 1, "disagree": 0}, "mean_difference": -0.13, "mean_absolute_difference_as_percent_of_the_mean_size": 4.7, "mean_absolute_difference_in_changes_between_members_as_percent_of_their_mean_size": 18.6}, "RPBE against r²SCAN+rVV10": {"on_each_member's_sign": {"agree": 2, "disagree": 0}, "on_each_pair's_order": {"agree": 1, "disagree": 0}, "mean_difference": 0.695, "mean_absolute_difference_as_percent_of_the_mean_size": 25.2, "mean_absolute_difference_in_changes_between_members_as_percent_of_their_mean_size": 30.2}}}, {"quantity": "the adsorption energy, in eV", "methods_and_checks": ["Plane-wave PAW DFT on slabs in VASP 6.6.1, with no zero-point terms. A learned potential proposed the structures, r²SCAN+rVV10 converged them, and any other method is a single point on those. Where 17 saddles from the same search were set against experiments, mostly for small molecules on silicon and metals, r²SCAN+rVV10's energy from the gas was off by 0.38 eV on average (70% of their mean size), and too low in 16. Against seven measured activation energies of eliminations from silanes, halodisilanes and germanes in the gas, r²SCAN+rVV10 with zero-point terms was off by 0.18 eV on average (8%), and missed our mark on the changes between like reactions (0.28 eV off, or about 100% of their mean size). On those molecules ωB97M-V (7%) and CCSD(T) (5%) met our marks. The highest step of one atom's removal didn't predict the measured activation energies of eight whole etches of Si and SiO₂, and missed our mark. Three of those, all by halogens or their atoms, had a stage for which no path to a stable product was found, and the other five were off by 0.8 eV on average (about 80%). These checks, and any counts of repeated searches, are from calculations in our DFT code, another code. The quickest 26 of 28 steps that were searched afresh in both codes had the same sort of outcome, though in one a search found only a part of the path. Their r²SCAN+rVV10 barriers and other energies differed by a mean 0.018 eV (under 2%), and by at most 0.05 eV but for two reaction energies (0.13 and 0.28 eV), whose searches probably found different products. The other 2 weren't compared. RPBE has no dispersion term, so can put a state that dispersion binds, as it does a large adsorbed molecule, far too high. The methods' agreement is therefore also counted without it. A value “on a cluster” is a hybrid's on the slab, corrected to the named method on a cluster that is cut from it, and so isn't independent of that hybrid's."], "members": [{"member": "Cl", "note": "Its own record lists a doubt.", "r²SCAN+rVV10": -0.39, "CCSD(T) on a cluster": -0.35, "HSE06-D3(BJ)": -0.36, "rev-vdW-DF2": -0.36, "RPBE": 0.1, "ωB97M-V on a cluster": -0.35}, {"member": "F", "note": "Its own record lists a doubt.", "r²SCAN+rVV10": -0.39, "CCSD(T) on a cluster": -0.35, "HSE06-D3(BJ)": -0.35, "rev-vdW-DF2": -0.36, "RPBE": 0.08, "ωB97M-V on a cluster": -0.35}], "agreement": {"margin": 0.03, "all methods but CCSD(T) on a cluster and RPBE and ωB97M-V on a cluster": {"on_each_member's_sign": {"agree": 2, "disagree": 0}, "on_each_pair's_order": {"agree": 0, "disagree": 0, "too_close_to_tell": 1}}, "all methods": {"on_each_member's_sign": {"agree": 0, "disagree": 2}, "on_each_pair's_order": {"agree": 0, "disagree": 0, "too_close_to_tell": 1}}, "HSE06-D3(BJ) against r²SCAN+rVV10": {"on_each_member's_sign": {"agree": 2, "disagree": 0}, "on_each_pair's_order": {"agree": 0, "disagree": 0, "too_close_to_tell": 1}, "mean_difference": 0.035, "mean_absolute_difference_as_percent_of_the_mean_size": 9.0, "mean_absolute_difference_in_changes_between_members_as_percent_of_their_mean_size": null}, "rev-vdW-DF2 against r²SCAN+rVV10": {"on_each_member's_sign": {"agree": 2, "disagree": 0}, "on_each_pair's_order": {"agree": 0, "disagree": 0, "too_close_to_tell": 1}, "mean_difference": 0.03, "mean_absolute_difference_as_percent_of_the_mean_size": 7.7, "mean_absolute_difference_in_changes_between_members_as_percent_of_their_mean_size": null}, "CCSD(T) on a cluster against r²SCAN+rVV10": {"on_each_member's_sign": {"agree": 2, "disagree": 0}, "on_each_pair's_order": {"agree": 0, "disagree": 0, "too_close_to_tell": 1}, "mean_difference": 0.04, "mean_absolute_difference_as_percent_of_the_mean_size": 10.3, "mean_absolute_difference_in_changes_between_members_as_percent_of_their_mean_size": null}, "RPBE against r²SCAN+rVV10": {"on_each_member's_sign": {"agree": 0, "disagree": 2}, "on_each_pair's_order": {"agree": 0, "disagree": 0, "too_close_to_tell": 1}, "mean_difference": 0.48, "mean_absolute_difference_as_percent_of_the_mean_size": 123.1, "mean_absolute_difference_in_changes_between_members_as_percent_of_their_mean_size": null}, "ωB97M-V on a cluster against r²SCAN+rVV10": {"on_each_member's_sign": {"agree": 2, "disagree": 0}, "on_each_pair's_order": {"agree": 0, "disagree": 0, "too_close_to_tell": 1}, "mean_difference": 0.04, "mean_absolute_difference_as_percent_of_the_mean_size": 10.3, "mean_absolute_difference_in_changes_between_members_as_percent_of_their_mean_size": null}}}, {"quantity": "the reaction energy, in eV", "methods_and_checks": ["Plane-wave PAW DFT on slabs in VASP 6.6.1, with no zero-point terms. A learned potential proposed the structures, r²SCAN+rVV10 converged them, and any other method is a single point on those. Where 17 saddles from the same search were set against experiments, mostly for small molecules on silicon and metals, r²SCAN+rVV10's energy from the gas was off by 0.38 eV on average (70% of their mean size), and too low in 16. Against seven measured activation energies of eliminations from silanes, halodisilanes and germanes in the gas, r²SCAN+rVV10 with zero-point terms was off by 0.18 eV on average (8%), and missed our mark on the changes between like reactions (0.28 eV off, or about 100% of their mean size). On those molecules ωB97M-V (7%) and CCSD(T) (5%) met our marks. The highest step of one atom's removal didn't predict the measured activation energies of eight whole etches of Si and SiO₂, and missed our mark. Three of those, all by halogens or their atoms, had a stage for which no path to a stable product was found, and the other five were off by 0.8 eV on average (about 80%). These checks, and any counts of repeated searches, are from calculations in our DFT code, another code. The quickest 26 of 28 steps that were searched afresh in both codes had the same sort of outcome, though in one a search found only a part of the path. Their r²SCAN+rVV10 barriers and other energies differed by a mean 0.018 eV (under 2%), and by at most 0.05 eV but for two reaction energies (0.13 and 0.28 eV), whose searches probably found different products. The other 2 weren't compared. RPBE has no dispersion term, so can put a state that dispersion binds, as it does a large adsorbed molecule, far too high. The methods' agreement is therefore also counted without it. A value “on a cluster” is a hybrid's on the slab, corrected to the named method on a cluster that is cut from it, and so isn't independent of that hybrid's."], "members": [{"member": "Cl", "note": "Its own record lists a doubt. It's to the lowest product found. The path's own is +1.98 eV in r²SCAN+rVV10.", "r²SCAN+rVV10": 1.89, "HSE06-D3(BJ)": 2.02, "rev-vdW-DF2": 1.9, "RPBE": 2.85}, {"member": "F", "note": "Its own record lists a doubt. It's to the lowest product found, which is at another bond or site than the path. The path's own is +1.82 eV in r²SCAN+rVV10.", "r²SCAN+rVV10": 1.65, "HSE06-D3(BJ)": 1.82, "rev-vdW-DF2": 1.72, "RPBE": 2.57}], "agreement": {"margin": 0.03, "all methods but RPBE": {"on_each_member's_sign": {"agree": 2, "disagree": 0}, "on_each_pair's_order": {"agree": 1, "disagree": 0}}, "all methods": {"on_each_member's_sign": {"agree": 2, "disagree": 0}, "on_each_pair's_order": {"agree": 1, "disagree": 0}}, "HSE06-D3(BJ) against r²SCAN+rVV10": {"on_each_member's_sign": {"agree": 2, "disagree": 0}, "on_each_pair's_order": {"agree": 1, "disagree": 0}, "mean_difference": 0.15, "mean_absolute_difference_as_percent_of_the_mean_size": 8.5, "mean_absolute_difference_in_changes_between_members_as_percent_of_their_mean_size": 16.7}, "rev-vdW-DF2 against r²SCAN+rVV10": {"on_each_member's_sign": {"agree": 2, "disagree": 0}, "on_each_pair's_order": {"agree": 1, "disagree": 0}, "mean_difference": 0.04, "mean_absolute_difference_as_percent_of_the_mean_size": 2.3, "mean_absolute_difference_in_changes_between_members_as_percent_of_their_mean_size": 25.0}, "RPBE against r²SCAN+rVV10": {"on_each_member's_sign": {"agree": 2, "disagree": 0}, "on_each_pair's_order": {"agree": 1, "disagree": 0}, "mean_difference": 0.94, "mean_absolute_difference_as_percent_of_the_mean_size": 53.1, "mean_absolute_difference_in_changes_between_members_as_percent_of_their_mean_size": 16.7}}}]}